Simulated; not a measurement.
{"formula": "Hg2GaCl", "space_group": "P2_1/m", "property": "plasma frequency and Fermi velocity", "method": {"name": "r²SCAN+rVV10", "program": "The DFT code and BoltzTraP2 26.3.1", "known_error": "In our tests on 28 metals, its plasma frequencies missed the measured ones by 13% in the median and were mostly too high, most of all in the magnets Fe and FeSn, at 1.7 and 2.6 times the measured."}, "notes": ["BoltzTraP2 interpolated the bands from 2172 irreducible k-points. The sums over the Fermi surface are at 300 K, without spin–orbit coupling. The plasma frequency is Drude's, unscreened. All electrons are taken to have one mean free path λ, which isn't calculated. Correlations that make electrons heavier are left out."], "caution": "The crystal's structure or ground state is in some doubt; see the notes after the results.", "structure": {"cell": {"a": 4.477, "b": 4.009, "c": 11.261, "beta": 95.77}, "sites": [["Hg", "2e", 0.1282, 0.25, 0.1338], ["Hg", "2e", 0.3694, 0.25, 0.8769], ["Ga", "2e", 0.7264, 0.25, 0.6412], ["Cl", "2e", 0.7167, 0.25, 0.4104]], "relaxed_in": "r²SCAN+rVV10", "starting_structure": "a calculated one from the Alexandria database"}, "values": {"plasma_frequency_eV": 3.37, "rms_fermi_velocity_1e5_m_per_s": 10.0, "resistivity_times_mean_free_path_1e-16_ohm_m2": 45.3, "lowest_plasma_frequency_eV": 0.89, "highest_plasma_frequency_eV": 4.36, "resistivity_times_mean_free_path_along_best_axis_1e-16_ohm_m2": 28.7, "resistivity_times_mean_free_path_along_worst_axis_1e-16_ohm_m2": 483}, "ground_state": {"method": "r²SCAN+rVV10", "program": "dft", "energy_above_hull_meV_per_atom": 111, "magnetic_order": "none"}, "notes_on_the_results": {"notes": ["The plasma frequency is 4.36 eV along a, 3.78 along b and 0.89 normal to the ab plane, with a root mean square of 3.37. On their own k-mesh, these sums have 0.11 states per eV and atom at the Fermi level.", "The resistivity times λ is 28.7 × 10⁻¹⁶ Ω m² along a, 34.1 along b and 483 normal to the ab plane, with a harmonic mean of 45.3.", "The remaining notes are on the crystal's structure and ground state.", "The crystal's relaxation moved far from the starting structure."]}, "run_times": {"this_property": ["r²SCAN+rVV10 single point with band energies, 7 runs (8 atoms, 240 k-points): from 15 s (bands at 113 k-points) to 90 s (bands at 2,172 k-points) on 16 vCPUs (Intel Xeon), summing to 3.6 min.", "BoltzTraP2, band interpolation and Boltzmann transport, 4 runs (8 atoms, 6 bands): from 5 s (113 irreducible k-points) to 22 s (2,172 irreducible k-points) on 4 vCPUs (AMD EPYC), summing to 41 s.", "Together these used 60 vCPU-minutes."]}}